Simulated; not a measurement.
{"formula": "CrRhTiO6", "space_group": "P4_2nm", "property": "electric field gradients and quadrupole couplings", "method": {"name": "r²SCAN+U (U = 1 eV on Cr and 1.4 eV on Ti)", "program": "dft", "known_error": "In our tests on 74 crystals, none a known magnet or with a U, 83 quadrupole couplings lay typically 10% from the measured ones, but small ones can be far off, and in four salts with nearly degenerate d orbitals Fe's Mössbauer splittings were mostly 1.6 to 3 times too large."}, "notes": ["The gradients are for atoms at rest. Vzz is the tensor's principal value of largest size. A coupling is the size of eQVzz/h, for the isotope's tabulated quadrupole moment Q (Stone, IAEA, INDC(NDS)-0833, 2021). A site's number counts its element's sites in the structure's order.", "The gradients are those of the magnetic state, whose order, uneven filling of the orbitals or slight distortion can give a site a gradient or an asymmetry that the structure's symmetry forbids. Where it makes a site's atoms differ, the largest is given. An NQR line leaves out the hyperfine field of that order, which would split it.", "The remaining notes are on the crystal's structure and ground state.", "r²SCAN+U can choose the wrong magnetic order, or give one to a crystal that really has none."], "caution": "Some of these results are doubtful; see the notes after them.", "values": {"sites": {"Cr": {"Vzz_1e21_V_per_m2": -4.68, "asymmetry": 0.32, "isotope": "53Cr", "quadrupole_coupling_size_MHz": 17.0, "highest_NQR_line_MHz": 8.62}, "Rh": {"Vzz_1e21_V_per_m2": 9.01, "asymmetry": 0.57}, "Ti": {"Vzz_1e21_V_per_m2": 2.08, "asymmetry": 0.35, "Vzz_axis": "at right angles to c", "isotope": "49Ti", "quadrupole_coupling_size_MHz": 12.4, "highest_NQR_line_MHz": 2.63}, "O1": {"Vzz_1e21_V_per_m2": 6.02, "asymmetry": 0.62, "isotope": "17O", "quadrupole_coupling_size_MHz": 3.72, "highest_NQR_line_MHz": 1.05}, "O2": {"Vzz_1e21_V_per_m2": 7.1, "asymmetry": 0.21, "isotope": "17O", "quadrupole_coupling_size_MHz": 4.39, "highest_NQR_line_MHz": 1.31}, "O3": {"Vzz_1e21_V_per_m2": 6.62, "asymmetry": 0.13, "isotope": "17O", "quadrupole_coupling_size_MHz": 4.1, "highest_NQR_line_MHz": 1.22}}}, "structure": {"cell": {"a": 4.522, "c": 8.95}, "sites": [["Cr", "2a", 0, 0, 0], ["Rh", "2a", 0, 0, 0.3359], ["Ti", "2a", 0, 0, 0.667], ["O", "4c", 0.1945, 0.1945, 0.1648], ["O", "4c", 0.1952, 0.1952, 0.8361], ["O", "4c", 0.2024, 0.2024, 0.5046]], "relaxed_in": "r²SCAN+U (U = 1 eV on Cr and 1.4 eV on Ti)", "starting_structure": "a calculated one from the Alexandria database"}, "ground_state": {"method": "r²SCAN+U", "program": "dft", "energy_above_hull_meV_per_atom": 53, "magnetic_order": "ferrimagnetic"}, "notes_on_the_results": {"notes": ["At Cr, Rh, O1, O2 and O3, a coarser mesh of k-points may change the gradient by up to a quarter, or by 0.04 × 10²¹ V/m² where it is small.", "The remaining notes are on the crystal's structure and ground state.", "The electrons with a U may settle in several states, and this is the lowest that a search found in this cell.", "The crystal comes out as a metal with its U, which suits insulators: a U favours moments, and an order of charges or orbitals that would open a gap can be missed.", "The ground state leaves out spin–orbit coupling, which is strong on Rh, and can change or remove the moments, and with them the order and any gap."]}, "run_times": {"this_property": ["r²SCAN+U single point with electric field gradients, 2 runs (18 atoms, spin-polarised): 45 s (486 k-points) and 63 s (980 k-points) on 16 vCPUs (AMD EPYC)."]}}